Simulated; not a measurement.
{"formula": "ScHfRhIr", "space_group": "F-43m", "property": "orbital make-up of the electronic states", "method": {"name": "r²SCAN, with Löwdin's projections of the states", "program": "our DFT code", "known_error": "In our tests on 61 crystals, our DFT code and VASP agreed within 0.05 eV on a centre and 1 point on a share nine times in ten, but another choice of orbitals often changes a share by 10 to 60% of itself, and typically moves a centre by 0.1 eV, or by 0.3 for an early metal's d and 0.7 for a metal's p."}, "notes": ["Our DFT code projects the states on free atoms' orbitals, made orthogonal by Löwdin's method, and our own script averages over energy, so counts and shares are approximate.", "A shell's centre is the mean energy of the middle 80% of its filled states, over all its element's atoms, and its marks are the means around their 10% and 90% points. Its count includes its share of the bonds, so a formally empty shell has one too.", "Energies are from the Fermi level, and states are counted down to −12 eV, or −17 for Sc 3d and Hf 5d. A shell may have gaps between its marks, so its centre is a mean and needn't be a level. Weight in a distant band can pull a mark far out, and the centre too.", "Densities of states are of both spins, and are converged to about 5%, except beside narrow peaks and in dips. Those at the Fermi level are averaged over about 0.1 eV, so beside a steep edge they take in its tail.", "The rest of the states lies in shells that aren't named, such as most elements' outer s, or in no orbital, as between the atoms. Most metals' empty p shells aren't projected on, so their neighbours' counts and shares take in part of that weight.", "The d shell of Sc is wide enough to take in part of the neighbours' states, so its weight in the filled states and at the Fermi level can be too high.", "These states are calculated without spin–orbit coupling, which would split Hf 5d and Ir 5d."], "values": {"filled_shells": {"Sc 3d": {"electrons_per_atom": 1.8, "centre_eV": -3.2, "lower_mark_eV": -5.1, "upper_mark_eV": -1.0}, "Hf 5d": {"electrons_per_atom": 2.9, "centre_eV": -3.46, "lower_mark_eV": -5.2, "upper_mark_eV": -1.0}, "Rh 4d": {"electrons_per_atom": 8.4, "centre_eV": -3.17, "lower_mark_eV": -4.7, "upper_mark_eV": -1.6}, "Ir 5d": {"electrons_per_atom": 8.0, "centre_eV": -3.57, "lower_mark_eV": -4.8, "upper_mark_eV": -2.1}}, "states_at_the_fermi_level_per_eV_per_atom": 0.61, "mean_states_per_eV_per_atom_in_ranges_from_the_fermi_level": {"−1.5 to 0 eV": 0.35, "−0.3 to 0 eV": 0.63, "0 to 0.3 eV": 0.64, "0 to 1.5 eV": 0.95}, "shares_at_the_fermi_level_percent": {"Rh 4d": 30, "Hf 5d": 22, "Ir 5d": 16, "Sc 3d": 15, "the rest": 17}, "states_at_the_fermi_level_per_eV_per_atom_of_its_element": {"Sc 3d": 0.36, "Hf 5d": 0.53, "Rh 4d": 0.74, "Ir 5d": 0.4}}, "structure": {"cell": {"a": 6.475}, "sites": [["Sc", "4a", 0, 0, 0], ["Hf", "4b", 0.5, 0.5, 0.5], ["Rh", "4c", 0.25, 0.25, 0.25], ["Ir", "4d", 0.75, 0.75, 0.75]], "relaxed_in": "r²SCAN", "starting_structure": "a calculated one from the Alexandria database"}, "ground_state": {"method": "r²SCAN", "program": "our DFT code", "energy_above_hull_meV_per_atom": 18, "magnetic_order": "none"}, "notes_on_the_results": {"notes": ["Within 1.5 eV of the Fermi level the density of states, per eV and atom and averaged over about 0.1 eV, is highest (1.41) at +1.40 eV. Within 1.5 eV of the Fermi level it is lowest (0.15) at −0.75 eV."]}, "run_times": {"this_property": ["Our DFT code, r²SCAN single point with density of states (4 atoms, 10×10×10 k-mesh, 18×18×18 k-mesh for the density of states): 26 s on 4 vCPUs (AMD EPYC)."]}}